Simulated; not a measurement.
{"formula": "K2Nb3Cl9", "space_group": "C2/m", "property": "relaxed structure and formation energy", "method": {"name": "r²SCAN+rVV10", "program": "dft", "known_error": "On compounds with a large volume per atom in our tests, it missed measured formation enthalpies by 0.06 eV per atom and volumes by 1.7% on average. Its competing phases and elements may have used any of our builds. Put on one zero, their energies agreed within 0.13 meV per atom in nine of ten, but about one magnetic run in fifty ended in another state."}, "notes": ["A learned potential took the relaxation's first steps, and DFT finished it. No distortion of lower symmetry was looked for, except any that an order of spins or orbitals brings, so the crystal may be unstable against one.", "The hull is built from a list of measured and predicted phases of these elements, in the same method. Most of those were relaxed by a learned potential and then loosely by DFT, which in a few left the potential's cell as it was.", "In our tests the cohesive energies of 22 transition metals missed by 0.4 eV per atom on average, and a compound carries its elements' errors in proportion.", "A label such as Nb1 counts that element's sites, in the structure's order.", "The formation energy is relative to bcc K, bcc Nb and Cl₂ molecules.", "Our list of phases has no other structure of this formula, so none was compared.", "The gap of a halide in r²SCAN+rVV10 is typically 25 to 35% too narrow, by our tests."], "structure": {"cell": {"a": 10.08, "b": 16.279, "c": 9.381, "beta": 115.42}, "sites": [["K", "8j", 0.1026, 0.1611, 0.3197], ["Nb", "4i", 0.3835, 0, 0.1364], ["Nb", "8j", 0.1375, 0.4105, 0.1433], ["Cl", "4g", 0, 0.2878, 0], ["Cl", "4i", 0.172, 0, 0.6632], ["Cl", "4i", 0.237, 0, 0.3023], ["Cl", "8j", 0.0253, 0.3937, 0.3274], ["Cl", "8j", 0.1892, 0.2026, 0.6737], ["Cl", "8j", 0.2002, 0.1068, 0.9915]], "relaxed_in": "r²SCAN+rVV10", "before_relaxation": {"source": "a calculated one from the Materials Project", "space_group": "C2/m", "cell": {"a": 10.129, "b": 16.727, "c": 9.631, "beta": 115.25}, "sites": [["K", "8j", 0.1084, 0.1607, 0.3263], ["Nb", "4i", 0.3782, 0, 0.1283], ["Nb", "8j", 0.1349, 0.4124, 0.1422], ["Cl", "4g", 0, 0.2921, 0], ["Cl", "4i", 0.1783, 0, 0.6652], ["Cl", "4i", 0.2258, 0, 0.2862], ["Cl", "8j", 0.0167, 0.3963, 0.3179], ["Cl", "8j", 0.1933, 0.1983, 0.6744], ["Cl", "8j", 0.1972, 0.1047, 0.9833]]}}, "values": {"formation_energy_eV_per_atom": -1.832, "energy_above_hull_meV_per_atom": 0, "cohesive_energy_eV_per_atom": 4.26, "band_gap_eV": 1.17, "gap_is_direct": false, "least_direct_gap_eV": 1.2, "density_g_per_cm3": 3.23, "volume_Å3_per_atom": 24.83, "magnetic_order": "none", "dimensions_of_bonding": 3, "is_polar": false, "nearest_neighbours_Å": {"Nb–Cl": 2.45, "K–Cl": 2.99}, "neighbours": {"K": "11 Cl at 2.99 to 3.98 Å [1 more Cl at 4.32 Å]", "Nb1 and Nb2": "5 Cl at 2.45 to 2.61 Å and 4 Nb at 2.91 to 2.93 Å", "Cl1": "2 Nb at 2.47 Å (72° apart) and 2 K at 3.41 Å", "Cl2": "2 Nb at 2.47 Å (72° apart) and 4 K (2 at 3.87 and 2 at 3.98 Å)", "Cl3": "1 Nb at 2.56 Å and 2 K at 2.99 Å", "Cl4": "2 Nb at 2.45 and 2.46 Å (73° apart)", "Cl5": "1 Nb at 2.61 Å and 3 K (2 at 3.04 and 1 at 3.12 Å)", "Cl6": "2 Nb at 2.48 Å (72° apart) and 2 K at 3.31 and 3.72 Å"}, "lowest_mixture_of_other_formulas": [{"formula": "Nb3Cl7", "space_group": "Cmce", "share_of_atoms": 0.714, "formation_energy_eV_per_atom": -1.604, "structure_is_from": "the Materials Project"}, {"formula": "KCl", "space_group": "Fm-3m", "share_of_atoms": 0.286, "formation_energy_eV_per_atom": -2.288, "structure_is_from": "the Materials Project"}], "energy_above_that_mixture_meV_per_atom": -33}, "notes_on_the_results": {"notes": ["Through its 5 Cl, each Nb shares corners with 4 Nb (Nb–Cl–Nb 72 to 73°). That count leaves out K.", "No lower state came from starting with parallel or opposed spins.", "The band gap is indirect, from the zone-boundary point k = (0, 0, 0.5) to a point near k = (0.76, 0, −0.39). The least direct gap lies at the zone-boundary point k = (0, 0, 0.5). Here k is in the reciprocal axes of the conventional cell."]}, "run_times": {"relaxation_and_ground_state": ["r²SCAN+rVV10 single point, 3 runs (28 atoms): from 11 s (12 k-points, light settings) to 77 s (12 k-points, spin-polarised, light settings) on 4 vCPUs, summing to 2.0 min.", "r²SCAN+rVV10 single point (28 atoms, 4×4×4 k-mesh): 3 s on one H100 GPU.", "r²SCAN+rVV10 relaxation (28 atoms, 20 k-points, 6 steps): 47 s on 4 vCPUs (Intel Xeon 6975P-C).", "r²SCAN+rVV10 single point with band energies, 2 runs (28 atoms, 20 k-points): 27 s (bands at 10 k-points) and 66 s (bands at 58 k-points) on 4 vCPUs (Intel Xeon 6975P-C).", "r²SCAN+rVV10 single point with band energies (28 atoms, 20 k-points, bands at 22 k-points): 3 s on one H100 GPU.", "Together these used 17 vCPU-minutes and 6 s of an H100."]}}